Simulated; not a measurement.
{"molecule": "Mo(OMe)4", "what": "The cross section and rate for the ionisation of tetramethoxomolybdenum by electrons, with its polarisability, in the gas", "formula": "C4H12MoO4", "ligands": {"OMe": "methoxo"}, "about": "Each species is calculated as one molecule in vacuum, in its lowest form found. Molecules are chosen to fill series, and some have never been made.", "series": ["The ions of M(OMe)4, in the gas", "The ions of MoX4, in the gas", "The ions of MoCl₄₋ₙ(OMe)ₙ, in the gas", "The ions of Mo(OMe)ₙ, in the gas"], "method": {"structure": "The lowest form found of the neutral, a singlet, from starts that the learned potential OrbMol-v2 proposed. It was relaxed in ωB97X-D3(BJ), in PySCF.", "cross_section": "The binary-encounter-Bethe (BEB) model of Kim and Rudd (Phys. Rev. A 50, 3954), a formula with no fitted constant, on the binding and kinetic energies of Hartree–Fock orbitals from PySCF 2.15.1. Those are in def2-TZVP. The level with the largest share (98%) of the orbital that ωB97X-D3(BJ)'s ion lacks is moved to ωB97M-V's vertical ionisation energy, as is any that lies above that, and the others keep Hartree–Fock's energies, which are often too deep. The rates depend strongly on those levels, so they're rougher than the peak. It's the total over all the ions that a collision gives, but leaves out excitation followed by autoionisation. Orbitals of like energies are listed together. Atoms beyond Ne have that basis uncontracted, and SBKJC core potentials, after Huo and Kim (Chem. Phys. Lett. 319, 576). Ionisation from those cores is left out.", "on_G₀W₀'s_levels": "The same sum, on ωB97X-D3(BJ)'s orbitals in that basis, with their binding energies from PySCF's G₀W₀ (density-fitted, by analytic continuation), and with no level moved. Each estimates a band of the photoelectron spectrum, without spin–orbit coupling, though beyond about 20 eV a real band often breaks up into satellites. Levels that DFT puts deeper than 40 eV only keep DFT's energies, and are marked so. A level's make-up is Löwdin's, in the free atoms' orbitals.", "dipole_and_polarisability": "ωB97M-V without its VV10 term, in PySCF, with all electrons in x2c-TZVPPall and diffuse functions. The polarisability is the electronic part alone, from the dipole in small static fields."}, "checks_against_measurements": ["On 1 measured peak cross section of a transition metal's compound, BEB on Hartree–Fock's levels is off by 0.30 Å² (2.0%), but that is too few to judge. BEB on G₀W₀'s levels is off by 9.7%.", "The rates, and the cross sections away from the peak, aren't checked.", "On 23 measured first photoelectron bands of transition metals' compounds (mostly closed shells), G₀W₀ is off by a mean of 0.25 eV (2.6%) and at most 0.7 eV, which passes the limit of 5% that was set beforehand. Their deeper levels aren't checked.", "On 16 measured polarisabilities (of hydrides, halides, three metallocenes and OsO4), ωB97M-V is off by a mean of 0.31 Å³ (3.6%), which passes the limit of 6% that was set beforehand, as do its trends. It had no case like this one, so this counts as unchecked."], "doubts": ["Some of these results are doubtful; see the notes after them."], "vertical_ionisation_energy_eV": {"ωB97M-V": 6.77, "PBE0-D3(BJ)": 6.4, "r²SCAN-D4": 6.11, "B2GP-PLYP-D3(BJ)": 6.31}, "Hartree–Fock_orbitals_[binding_eV,kinetic_eV,electrons]": [[9.2, 58.3, 2, "moved to the ionisation energy"], [11.9, 54.6, 6], [12.2, 52.1, 4], [12.9, 46.9, 4], [13.4, 41.8, 2], [16.1, 52.4, 4], [16.5, 36.3, 4], [16.8, 36.1, 6], [17.2, 36.7, 4], [17.5, 43.5, 2], [17.8, 42.9, 2], [18.0, 48.9, 2], [24.7, 43.5, 8], [35.8, 71.8, 8], [52.7, 50.1, 6], [84.0, 33.1, 2], [306.8, 436.0, 8], [559.1, 794.4, 8]], "BEB_cross_section_Å²": {"8 eV": 0.265, "10 eV": 0.694, "12 eV": 1.08, "15 eV": 2.75, "20 eV": 6.66, "30 eV": 13.5, "50 eV": 19.7, "70 eV": 21.6, "100 eV": 21.7, "200 eV": 18.0, "500 eV": 11.0, "1000 eV": 6.74}, "its_peak": {"eV": 85, "Å²": 21.8}, "BEB_rate_coefficient_for_Maxwellian_electrons_m³_per_s": {"kT = 2 eV": {"value": 8.7e-16, "with_the_methods'_highest_and_lowest_ionisation_energies": [8.7e-16, 1.3e-15]}, "kT = 3 eV": {"value": 4.8e-15, "with_the_methods'_highest_and_lowest_ionisation_energies": [4.8e-15, 6.1e-15]}, "kT = 5 eV": {"value": 2.7e-14, "with_the_methods'_highest_and_lowest_ionisation_energies": [2.7e-14, 3e-14]}, "kT = 10 eV": {"value": 1.4e-13, "with_the_methods'_highest_and_lowest_ionisation_energies": [1.4e-13, 1.4e-13]}}, "on_G₀W₀'s_levels": {"G₀W₀_levels_[binding_eV,kinetic_eV,electrons,make-up]": [[6.7, 54.4, 2, "73% Mo 4d"], [10.2, 58.6, 4, "76% O 2p"], [10.5, 56.0, 4, "70% O 2p"], [10.8, 57.4, 2, "67% O 2p"], [11.6, 49.3, 4, "45% O 2p"], [12.1, 43.8, 2, "35% O 2p, 23% H 1s"], [14.6, 53.0, 4, "53% O 2p, 26% C 2p"], [15.1, 37.8, 2, "44% C 2p, 31% O 2p"], [15.2, 33.8, 6, "49% C 2p, 24% H 1s"], [15.5, 33.9, 2, "44% C 2p, 28% O 2p"], [15.5, 37.4, 4, "42% C 2p, 30% O 2p"], [15.8, 42.9, 4, "43% O 2p, 30% C 2p"], [16.2, 50.4, 2, "45% O 2p, 25% C 2p"], [21.9, 45.6, 8, "36% C 2s, 31% H 1s"], [30.1, 71.9, 8, "65% O 2s"], [46.1, 50.1, 4, "96% Mo 4p", "DFT's"], [47.0, 49.7, 2, "95% Mo 4p", "DFT's"], [73.4, 33.2, 2, "97% Mo 4s", "DFT's"], [280.7, 435.6, 8, "99% C 1s", "DFT's"], [522.9, 793.8, 8, "100% O 1s", "DFT's"]], "BEB_cross_section_Å²": {"8 eV": 0.314, "10 eV": 0.777, "12 eV": 1.86, "15 eV": 4.21, "20 eV": 9.56, "30 eV": 17.3, "50 eV": 24.0, "70 eV": 25.8, "100 eV": 25.5, "200 eV": 20.9, "500 eV": 12.5, "1000 eV": 7.68}, "its_peak": {"eV": 80, "Å²": 25.9}, "BEB_rate_coefficient_for_Maxwellian_electrons_m³_per_s": {"kT = 2 eV": 1.2e-15, "kT = 3 eV": 7e-15, "kT = 5 eV": 3.8e-14, "kT = 10 eV": 1.8e-13}, "agreement": "Its first level, at 6.67 eV, is 1% below ωB97M-V's vertical ionisation energy. Its peak is 19% above that on Hartree–Fock's levels, and its rate at kT = 3 eV is 45% above theirs."}, "in_ωB97M-V": {"dipole_moment_D": 0.01, "mean_polarisability_Å³": 18.0}, "atoms_in_ωB97X-D3(BJ)_Å": "Mo 0.000 0.000 0.000; C -1.726 1.270 2.077; O -0.588 1.248 1.247; H -2.648 1.230 1.469; H -1.722 0.412 2.771; H -1.728 2.201 2.667; C 2.904 0.167 -0.657; O 1.824 0.271 0.242; H 2.955 -0.851 -1.083; H 2.800 0.891 -1.482; H 3.844 0.376 -0.121; C -1.696 1.429 -1.997; O -1.386 0.310 -1.200; H -2.625 1.230 -2.557; H -1.845 2.323 -1.365; H -0.887 1.635 -2.718; C 0.524 -2.882 0.571; O 0.151 -1.831 -0.289; H 0.509 -3.832 0.011; H 1.543 -2.716 0.965; H -0.176 -2.962 1.420", "notes_on_the_results": {"doubts": ["ωB97M-V lies 0.37 eV outside the other functionals' range for the vertical ionisation energy, so the main value is unsure. In smaller compounds of transition metals where it did so, CCSD(T) usually lay towards the others.", "The methods disagree on the spin of Mo(OMe)4: the triplet is lower in PBE0-D3(BJ) and r²SCAN-D4, by up to 0.09 eV. The relaxed Mo(OMe)4 is taken as the singlet in every method."]}, "run_times": ["ωB97X-D3(BJ) relaxations of a neutral species, with its vibrations, and its single points in four functionals and with spin–orbit coupling, and its ions at that structure, its Hartree–Fock orbitals and its dipole in small fields, in PySCF (21 atoms): 2,904 s on 8 vCPUs (AMD EPYC).", "ωB97X-D3(BJ) single points of a neutral and its cation, with the neutral's Hartree–Fock orbitals and G0W0 levels, in PySCF (21 atoms): 189 s on 8 vCPUs (Intel Xeon)."]}